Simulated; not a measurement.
{"material": "amorphous SiO₂/largely crystalline HfO₂ with an oxide layer of 75% Ti and 25% Dy", "family": "dipole layers between amorphous silica and largely crystalline hafnia", "design": {"dopant": "Dy", "codopant": "Ti", "share": 75}, "added_cations_1e14_per_cm2": {"Dy": 1.81, "Ti": 5.44}, "method": "Learned potentials made this structure. NEP89 quenched the two films, and PET-MAD relaxed them, and then, with every mass set to 25 u, melted the middle of the stack at 5000 K, held it at 3200 K for 4.5 ps, cooled it to 1400 K in 9 ps and then to 100 K, and relaxed it. r²SCAN in our DFT code at 500 eV (PAW, Γ point, dipole correction) then relaxed it for up to 12 steps, towards 0.12 eV/Å. Atoms tagged 0 stayed where the potentials put them, and those tagged 2 moved as one body. The undoped stacks' and crystalline oxides' values were calculated beforehand in our DFT code, with the same PAW files. A threshold shift is the vacuum step of a blank, which is the same stack with a layer of HfO₂, less this stack's. The learned potential is poor for open 4f shells, so it melted Y in place of Dy, and only the DFT relaxation tells the two apart. There Dy is trivalent, with its 4f electrons held in the core, so their levels are left out of the gap.", "check_against_measurements": "This method missed its check: for six elements, differences between mean shifts were 0.32 V off, where 0.25 was allowed and predicting no change gives 0.44. That supports a large change's direction, and not its size. The other quantities are unchecked. Measured with Dy alone, in other stacks: about −0.25 V from a 1 nm cap, of which an unknown share reached the interface (Van Elshocht et al., Journal of Vacuum Science and Technology B 27, 209, 2009). Measured with Ti alone, in other stacks: about +0.25 V for 1 nm of its oxide (Maeng et al., Applied Physics Letters 96, 082905, 2010).", "limits": "There is no silicon channel, gate metal or fixed charge, and the layer was put at the interface by hand. The potentials have no explicit long-range electrostatics. PET-MAD's energies favour large dipoles more than r²SCAN's do, so it probably exaggerates differences between layers. The slab's free faces can set its gap. The melt's height is fixed by an assumed volume for each oxide, which the added thickness mostly repeats.", "note": "This is one small glass. Its step scatters from glass to glass by 0.6 to 1.2 V, depending on the layer, so only the mean of many is a prediction. A state's shares are as our DFT code divides it among the atoms, and another division would give other shares.", "caution": "Some of these results are doubtful; see the notes after them.", "zero_of_the_shifts": "The blank only adds HfO₂ to HfO₂, which should shift nothing, yet its vacuum step lies 0.26 ± 0.05 V from that of the stack with no layer, for an unknown cause. So the zero of these shifts is unsure by about that much, and those from the blank were mostly more negative than the measured ones. This layer's mean shift is negative from the blank and positive from the stack with no layer, so the calculation doesn't show which way it moves a threshold.", "threshold_shift_of_all_cells_V": {"mean": -0.011, "standard_error": 0.064, "cells": 127, "mean_from_the_stack_with_no_layer": 0.257}, "r2SCAN": {"vacuum_step_hafnia_less_silica_eV": -0.454, "slab_gap_eV": 2.435, "highest_filled_state_shares": {"O": 0.95, "Si": 0.0, "Hf": 0.05, "Ti": 0.0, "Dy": 0.0}, "lowest_empty_state_shares": {"O": 0.2, "Si": 0.01, "Hf": 0.0, "Ti": 0.78, "Dy": 0.01}, "threshold_shift_V": -1.168, "largest_force_left_eV_per_angstrom": 0.112, "dopants": {"Dy": {"effective_coordination_number": 5.53, "oxygen_bond_angstrom": 2.291, "share_of_its_oxygens_on_Si": 0.25, "share_of_its_oxygens_on_Hf": 0.92}, "Ti": {"effective_coordination_number": 4.14, "oxygen_bond_angstrom": 1.833, "share_of_its_oxygens_on_Si": 0.48, "share_of_its_oxygens_on_Hf": 0.38}}, "Si_O_Si_bridges": 41, "oxygens_on_one_Si": 14, "O_O_bonds": 0}, "structure_from_the_learned_potentials": {"cell_angstrom": [10.5, 10.5, 29.0], "elements": "O Si O Si O O O Si Si Si Si O O O O O O O Si O O O O O O O O Si Si O O O Si Si Si Si O O O O O Si O Si Si O O Si O O O Si Si Si O O Si O O O O O O O O O O Si Si O O Si O O O O Hf O Hf O Hf O O O O O O O Hf O O O O Hf O Hf Hf Hf Hf Hf O O O O O O O O Hf Hf O O O O O O O O Hf Hf O O Hf O Hf O O Hf O Hf O Hf O O Hf O Hf O Hf Hf O Hf O O Ti O O Dy Dy O O O O O O O O Ti Ti Ti O O Ti O Ti O O", "tags": "11100011011101111000110011011101001011001111000111100000000100000100000112211211111112122112122122112222121111211122211212222222211211212212112211111111111111111111111", "positions_angstrom": [[5.59, 1.859, 19.517], [2.169, 5.316, 11.44], [6.022, 2.496, 9.542], [8.991, 2.382, 6.415], [5.299, 9.043, 7.314], [9.316, 6.219, 5.329], [9.341, 4.224, 12.067], [8.464, 0.641, 11.634], [4.609, 7.704, 7.897], [0.474, 9.094, 13.941], [5.022, 2.368, 10.832], [1.86, 10.443, 10.41], [9.418, 9.768, 7.676], [7.653, 9.725, 11.882], [7.14, 5.183, 9.756], [4.707, 8.721, 12.064], [4.479, 5.152, 9.436], [3.86, 3.095, 8.202], [1.38, 1.75, 6.774], [6.755, 5.609, 5.321], [3.127, 6.625, 11.415], [4.536, 7.869, 9.508], [10.026, 8.776, 5.328], [5.055, 3.831, 6.062], [7.217, 4.676, 13.818], [8.29, 1.335, 10.194], [8.08, 2.36, 7.768], [4.468, 7.466, 11.082], [9.737, 5.662, 11.463], [8.788, 6.845, 12.1], [10.437, 7.407, 7.526], [3.449, 2.063, 10.473], [5.292, 5.45, 5.995], [2.692, 6.386, 6.346], [2.714, 0.968, 9.491], [8.342, 5.941, 8.954], [5.701, 6.451, 11.397], [9.65, 5.653, 9.844], [0.071, 2.704, 6.687], [8.96, 0.892, 5.71], [2.09, 4.55, 9.979], [6.807, 0.672, 15.616], [0.954, 8.868, 12.395], [0.575, 9.71, 11.049], [9.948, 10.167, 6.178], [8.339, 5.241, 7.514], [8.464, 3.611, 5.496], [7.3, 1.67, 8.99], [10.045, 0.31, 11.632], [9.313, 8.866, 14.029], [5.351, 3.837, 11.473], [4.161, 2.634, 6.68], [5.199, 0.071, 7.829], [8.218, 5.172, 5.895], [0.951, 0.298, 6.175], [2.693, 2.35, 6.008], [10.4, 7.28, 5.895], [2.547, 5.174, 7.439], [3.906, 0.121, 8.807], [10.358, 8.755, 9.925], [8.208, 7.57, 8.795], [5.4, 6.366, 7.362], [3.919, 6.022, 5.311], [6.625, 0.3, 8.536], [1.715, 1.569, 8.337], [8.057, 1.691, 12.779], [4.995, 1.237, 6.703], [9.597, 8.398, 8.526], [3.162, 4.442, 8.766], [3.12, 7.67, 7.24], [1.366, 6.71, 5.494], [5.712, 5.101, 10.492], [9.566, 2.466, 17.821], [1.892, 9.742, 23.684], [1.893, 6.244, 23.689], [2.827, 3.377, 19.59], [2.689, 5.094, 18.611], [1.89, 2.741, 23.685], [4.274, 7.979, 19.585], [10.32, 0.016, 17.217], [6.581, 0.28, 18.93], [10.377, 6.269, 19.989], [3.255, 0.093, 13.485], [4.468, 4.852, 17.642], [3.27, 9.666, 19.082], [4.297, 4.494, 21.675], [0.718, 4.935, 17.853], [9.546, 4.5, 21.674], [3.043, 7.993, 23.26], [1.022, 7.998, 14.981], [5.164, 7.63, 17.781], [9.55, 7.992, 21.675], [0.693, 0.118, 14.489], [3.039, 0.992, 23.257], [6.818, 0.995, 21.872], [0.659, 6.406, 16.24], [0.457, 9.742, 22.155], [5.708, 6.244, 22.159], [1.639, 9.611, 17.912], [9.595, 8.041, 19.569], [9.543, 0.998, 21.672], [1.572, 4.494, 21.87], [9.583, 9.746, 23.623], [9.581, 2.746, 23.625], [0.128, 8.043, 17.744], [9.585, 6.244, 23.631], [6.904, 7.561, 14.227], [9.097, 6.635, 15.825], [3.5, 1.598, 19.348], [9.818, 4.416, 19.263], [6.822, 4.495, 21.869], [5.726, 9.484, 20.045], [0.106, 2.79, 20.113], [6.636, 10.238, 16.976], [4.293, 0.993, 21.675], [7.144, 6.243, 23.688], [4.334, 9.745, 23.633], [8.466, 10.356, 19.243], [4.766, 3.234, 16.271], [8.289, 0.994, 23.257], [7.993, 7.726, 18.367], [4.334, 6.241, 23.628], [8.293, 7.993, 23.259], [1.577, 7.993, 21.869], [3.039, 4.491, 23.259], [7.141, 2.746, 23.686], [6.824, 7.992, 21.871], [5.704, 2.745, 22.159], [7.143, 9.742, 23.685], [10.141, 1.052, 19.249], [1.355, 2.374, 15.343], [5.705, 9.743, 22.16], [7.986, 4.796, 18.77], [3.88, 4.778, 15.085], [0.454, 2.744, 22.156], [6.418, 5.718, 16.288], [8.291, 4.494, 23.258], [1.568, 0.993, 21.868], [10.027, 1.754, 15.998], [0.456, 6.245, 22.159], [6.428, 2.213, 15.886], [6.647, 6.194, 18.357], [4.299, 7.999, 21.678], [4.331, 2.743, 23.627], [7.586, 6.01, 14.974], [9.267, 3.239, 14.896], [2.689, 10.087, 16.291], [4.333, 6.711, 16.032], [8.82, 8.976, 16.525], [1.599, 1.009, 18.671], [0.378, 9.594, 19.916], [5.981, 10.433, 14.427], [2.492, 6.717, 17.031], [2.516, 4.21, 12.579], [5.699, 6.425, 20.043], [3.904, 1.972, 17.444], [3.696, 2.332, 14.772], [4.908, 10.328, 12.925], [2.425, 3.874, 14.369], [8.41, 3.382, 13.367], [8.424, 0.526, 15.443], [1.196, 5.06, 14.922], [8.017, 8.248, 12.907], [0.754, 5.979, 11.821], [2.477, 0.816, 15.001], [5.433, 1.168, 11.819], [2.842, 6.621, 19.747]]}, "structure_after_r2SCAN": {"cell_angstrom": [10.5, 10.5, 29.0], "elements": "O Si O Si O O O Si Si Si Si O O O O O O O Si O O O O O O O O Si Si O O O Si Si Si Si O O O O O Si O Si Si O O Si O O O Si Si Si O O Si O O O O O O O O O O Si Si O O Si O O O O Hf O Hf O Hf O O O O O O O Hf O O O O Hf O Hf Hf Hf Hf Hf O O O O O O O O Hf Hf O O O O O O O O Hf Hf O O Hf O Hf O O Hf O Hf O Hf O O Hf O Hf O Hf Hf O Hf O O Ti O O Dy Dy O O O O O O O O Ti Ti Ti O O Ti O Ti O O", "tags": "11100011011101111000110011011101001011001111000111100000000100000100000112211211111112122112122122112222121111211122211212222222211211212212112211111111111111111111111", "positions_angstrom": [[5.881, 2.059, 19.591], [2.202, 5.31, 11.43], [6.032, 2.512, 9.503], [8.991, 2.382, 6.415], [5.299, 9.043, 7.314], [9.316, 6.219, 5.329], [9.391, 4.146, 11.97], [8.478, 0.606, 11.616], [4.609, 7.704, 7.897], [0.569, 9.095, 13.869], [5.049, 2.356, 10.806], [1.866, 10.451, 10.386], [9.418, 9.768, 7.676], [7.669, 9.685, 11.845], [7.15, 5.176, 9.753], [4.802, 8.701, 12.035], [4.484, 5.135, 9.444], [3.86, 3.095, 8.202], [1.38, 1.75, 6.774], [6.755, 5.609, 5.321], [3.139, 6.639, 11.414], [4.55, 7.855, 9.503], [10.026, 8.776, 5.328], [5.055, 3.831, 6.062], [7.318, 4.679, 13.692], [8.3, 1.318, 10.184], [8.08, 2.36, 7.768], [4.498, 7.449, 11.075], [9.771, 5.614, 11.44], [8.825, 6.781, 12.117], [10.437, 7.407, 7.526], [3.471, 2.062, 10.468], [5.292, 5.45, 5.995], [2.692, 6.386, 6.346], [2.722, 0.978, 9.488], [8.342, 5.941, 8.954], [5.706, 6.414, 11.402], [9.666, 5.667, 9.822], [0.071, 2.704, 6.687], [8.96, 0.892, 5.71], [2.084, 4.557, 9.963], [6.981, 0.708, 15.526], [1.03, 8.841, 12.327], [0.599, 9.698, 11.018], [9.948, 10.167, 6.178], [8.339, 5.241, 7.514], [8.464, 3.611, 5.496], [7.308, 1.665, 8.989], [10.06, 0.278, 11.616], [9.405, 8.86, 13.96], [5.385, 3.807, 11.473], [4.161, 2.634, 6.68], [5.199, 0.071, 7.829], [8.218, 5.172, 5.895], [0.951, 0.298, 6.175], [2.693, 2.35, 6.008], [10.4, 7.28, 5.895], [2.547, 5.174, 7.439], [3.906, 0.121, 8.807], [10.374, 8.74, 9.907], [8.208, 7.57, 8.795], [5.4, 6.366, 7.362], [3.919, 6.022, 5.311], [6.625, 0.3, 8.536], [1.715, 1.569, 8.337], [8.074, 1.637, 12.773], [4.995, 1.237, 6.703], [9.597, 8.398, 8.526], [3.162, 4.442, 8.766], [3.12, 7.67, 7.24], [1.366, 6.71, 5.494], [5.725, 5.071, 10.492], [9.691, 2.44, 17.7], [2.139, 9.787, 23.514], [2.14, 6.29, 23.518], [3.052, 3.379, 19.424], [2.891, 5.125, 18.48], [2.137, 2.787, 23.514], [4.548, 8.024, 19.414], [10.534, 0.037, 17.092], [6.857, 0.487, 18.894], [10.595, 6.333, 19.845], [3.378, 0.074, 13.358], [4.63, 4.839, 17.49], [3.47, 9.66, 18.95], [4.544, 4.54, 21.505], [0.905, 4.96, 17.753], [9.794, 4.545, 21.504], [3.29, 8.038, 23.09], [1.129, 8.025, 14.913], [5.395, 7.607, 17.599], [9.797, 8.037, 21.505], [0.804, 0.128, 14.374], [3.286, 1.038, 23.087], [7.065, 1.04, 21.701], [0.839, 6.409, 16.167], [0.704, 9.788, 21.985], [5.955, 6.289, 21.989], [1.849, 9.634, 17.805], [9.796, 8.108, 19.429], [9.79, 1.044, 21.502], [1.819, 4.54, 21.7], [9.83, 9.792, 23.453], [9.828, 2.792, 23.454], [0.334, 8.063, 17.621], [9.832, 6.289, 23.46], [7.01, 7.537, 14.23], [9.265, 6.62, 15.727], [3.754, 1.614, 19.303], [10.018, 4.478, 19.197], [7.069, 4.541, 21.699], [5.948, 9.609, 19.852], [0.355, 2.836, 19.944], [6.834, 10.394, 16.954], [4.54, 1.039, 21.504], [7.391, 6.289, 23.518], [4.581, 9.79, 23.462], [8.713, 10.35, 19.138], [4.969, 3.206, 16.165], [8.536, 1.04, 23.086], [8.207, 7.745, 18.213], [4.581, 6.287, 23.458], [8.54, 8.039, 23.089], [1.824, 8.039, 21.698], [3.286, 4.537, 23.088], [7.388, 2.791, 23.516], [7.071, 8.038, 21.7], [5.951, 2.79, 21.988], [7.39, 9.788, 23.515], [10.391, 1.088, 19.114], [1.499, 2.379, 15.26], [5.952, 9.788, 21.989], [8.203, 4.803, 18.64], [4.039, 4.729, 14.966], [0.701, 2.79, 21.985], [6.617, 5.596, 16.186], [8.538, 4.54, 23.088], [1.815, 1.039, 21.698], [10.169, 1.759, 15.89], [0.703, 6.29, 21.989], [6.653, 2.284, 15.642], [6.889, 6.204, 18.21], [4.546, 8.045, 21.507], [4.578, 2.789, 23.457], [7.771, 5.959, 14.891], [9.41, 3.28, 14.798], [2.876, 10.123, 16.159], [4.562, 6.659, 15.878], [9.01, 9.005, 16.442], [1.85, 1.047, 18.531], [0.626, 9.626, 19.76], [6.114, 10.414, 14.393], [2.698, 6.692, 16.856], [2.616, 4.184, 12.512], [5.965, 6.475, 19.885], [4.369, 1.87, 17.432], [3.845, 2.283, 14.746], [5.045, 10.311, 12.879], [2.555, 3.859, 14.312], [8.473, 3.341, 13.315], [8.592, 0.515, 15.331], [1.339, 5.056, 14.833], [8.076, 8.226, 12.895], [0.779, 5.938, 11.828], [2.608, 0.808, 14.874], [5.519, 1.134, 11.733], [3.104, 6.677, 19.562]]}, "notes_on_the_results": {"known_limit": "Where our DFT code holds a lanthanide's 4f shell in the core, it uses pslibrary's PAW files with an added f projector. That projector was set by agreement with VASP, so a repeat in VASP isn't wholly independent. "}, "run_times": ["melt and quench of 2 cells with the learned potential PET-MAD, 64 runs (167 atoms): 2,048 to 5,146 s each on 4 vCPUs (AMD EPYC, Intel Xeon).", "r²SCAN relaxation in our DFT code, 127 runs (167 atoms): 100 to 1,174 s each on 16 vCPUs (AMD EPYC, Intel Xeon).", "HSE06 single point in our DFT code, 4 runs (167 atoms): 507 to 1,115 s each on 16 vCPUs (AMD EPYC, Intel Xeon)."]}